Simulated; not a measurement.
{"host": "amorphous NbN", "what": "The cells of an amorphous conductor, as hosts for diffusing guests.", "lab_check": "Only four hosts' densities were compared with measured ones, and with no pass mark. The main method's was 3% under that of Ta–Si–N (from Pokela et al.'s atomic density, 1991), 7% over that of Ni–P (Ogi et al., 2002), 0.2% under that of CuZr (as quoted in arXiv:2508.11989), and 3% under that of Pd₄Si (as quoted by Rodríguez et al., 2022).", "method": "Plane-wave PAW r²SCAN, with a Gaussian smearing of 0.1 eV. The lattices and values are on a shifted 2×2×2 mesh, and the atoms were last relaxed at the one k-point (¼, ¼, ¼). PBEsol's and RPBE's densities only scale those cells to the same pressure. The states at the Fermi level are a mean over 0.5 eV, of both spins. Neighbours lie within 0.45 Å of the sum of the two covalent radii.", "cells": "3 periodic cells with no surface, chosen from four or five for a low energy and no strong Bragg peak, though so small a cell can be partly ordered or demixed. Learned potentials quenched them from the melt (NEP89, under 1 GPa, at about 100 K/ps; PET-MAD-S 1.6 at about 200 K/ps), with springs to keep hot anions from pairing. The learned PET-MAD-S 1.6 annealed each briefly and kept whichever of 500 or more local disturbances, swaps of unlike atoms among them, lowered it, and r²SCAN relaxed it to about zero stress. Such a glass can still settle further, and a deposited film can be more porous, less pure or crystalline.", "atoms_in_a_cell": {"N": 56, "Nb": 56}, "in_r²SCAN_without_spin": {"density_g_cm3": 7.47, "one_cell's_rough_bulk_modulus_GPa": 240, "states_at_the_Fermi_level_per_eV_and_atom": 0.36, "mean_Bader_charges_e": {"N": -1.64, "Nb": 1.64}}, "density_g_cm3": {"r²SCAN": 7.47, "PBEsol": 7.61, "RPBE": 7.3}, "neighbours_in_r²SCAN": {"Nb around N": {"count": 5.11, "mean_Å": 2.19}, "N around Nb": {"count": 5.11, "mean_Å": 2.19}, "Nb around Nb": {"count": 9.96, "mean_Å": 3.15}}, "cells_in_r²SCAN_Å": [{"lattice": [[10.993, -0.108, -0.019], [-0.107, 10.859, -0.056], [-0.019, -0.056, 10.994]], "atoms": "N 1.05 1.77 5.98; N 10.01 4.34 1.81; N 7.30 3.25 2.12; N 0.09 7.07 2.69; N 1.19 7.78 5.34; N 8.08 5.70 0.66; N 3.66 9.45 6.05; N 8.97 1.40 6.69; N 3.44 3.41 6.52; N 3.22 9.39 9.12; N 7.24 9.43 5.84; N 3.39 3.25 1.08; N 5.52 4.34 9.76; N 1.79 5.12 3.40; N 3.12 6.52 9.21; N 5.81 3.15 4.70; N 1.76 8.28 0.42; N 10.56 10.15 0.43; N 9.49 7.57 5.00; N 4.86 0.47 3.92; N 2.51 3.74 9.19; N 4.80 5.76 4.15; N 5.89 1.19 6.88; N 1.35 5.16 0.33; N 9.18 4.46 9.41; N 5.63 8.60 3.60; N 0.15 3.13 3.89; N 3.70 6.57 6.59; N 7.66 9.97 0.37; N 8.98 0.61 9.29; N 0.78 1.56 1.84; N 5.73 7.93 0.74; N 3.78 10.11 1.54; N 3.06 7.78 3.09; N 1.03 9.60 7.57; N 1.68 10.27 3.73; N 3.06 2.47 3.73; N 6.50 6.36 6.54; N 9.25 9.41 7.65; N 6.08 0.04 9.31; N 8.67 4.15 6.77; N 7.50 6.46 3.55; N 7.07 6.82 9.21; N 9.09 8.50 2.38; N 5.34 5.13 1.62; N 5.88 1.02 1.20; N 7.40 10.60 3.18; N 1.92 0.36 10.72; N 0.64 4.70 6.18; N 0.94 6.78 7.78; N 5.56 8.63 7.89; N 3.77 1.33 8.84; N 9.11 1.67 1.01; N 0.27 2.00 8.72; N 10.58 10.39 5.37; N 10.56 7.99 9.79; Nb 3.75 7.91 10.79; Nb 9.11 3.07 3.22; Nb 3.70 9.61 3.84; Nb 8.68 3.63 0.33; Nb 5.02 6.60 8.29; Nb 7.70 8.00 7.55; Nb 10.17 2.98 5.77; Nb 1.45 10.49 1.65; Nb 10.72 8.87 3.88; Nb 5.40 8.24 5.85; Nb 9.17 9.52 9.80; Nb 10.35 5.27 7.61; Nb 10.67 8.16 1.02; Nb 1.10 6.71 9.87; Nb 7.28 2.66 6.11; Nb 1.79 10.57 5.82; Nb 4.95 4.77 5.94; Nb 0.10 6.11 4.63; Nb 2.28 5.08 7.63; Nb 10.64 0.22 7.49; Nb 2.27 2.13 7.64; Nb 5.97 9.86 1.73; Nb 5.69 2.35 8.87; Nb 8.78 0.30 4.84; Nb 10.83 1.17 10.73; Nb 2.87 6.59 4.73; Nb 0.40 1.11 3.94; Nb 0.49 3.94 9.78; Nb 3.95 1.41 2.20; Nb 7.21 4.90 8.18; Nb 7.47 1.09 10.69; Nb 9.02 6.53 10.02; Nb 5.67 3.12 0.74; Nb 6.23 5.96 10.93; Nb 9.11 6.19 2.29; Nb 2.76 2.13 10.51; Nb 4.88 7.03 2.43; Nb 4.48 1.78 5.42; Nb 6.42 8.84 9.93; Nb 9.04 10.69 1.88; Nb 4.33 -0.05 10.57; Nb 3.72 4.36 2.78; Nb 3.53 4.97 10.80; Nb 4.46 10.61 7.68; Nb 10.64 8.00 6.74; Nb 7.54 -0.02 7.65; Nb 8.31 5.81 5.41; Nb 7.73 8.55 3.92; Nb 6.52 4.64 3.43; Nb 1.99 6.57 1.81; Nb 2.50 8.12 7.58; Nb 9.08 2.54 8.58; Nb 0.83 3.62 1.87; Nb 1.20 9.56 9.71; Nb 1.95 3.63 4.95; Nb 6.55 1.67 3.31"}, {"lattice": [[10.772, -0.012, 0.027], [-0.01, 11.252, 0.055], [0.029, 0.057, 11.073]], "atoms": "N 7.51 7.50 6.57; N 8.08 10.91 4.57; N 10.05 9.38 3.78; N 5.05 7.27 8.14; N 4.70 4.40 10.80; N 10.76 6.06 6.10; N 2.43 6.50 9.64; N 7.46 5.78 3.69; N 2.60 5.22 6.89; N 2.35 11.15 5.26; N 6.93 10.15 10.33; N 0.20 3.20 6.72; N 8.07 1.67 9.51; N 1.95 7.57 1.14; N 5.37 8.41 5.22; N 10.13 6.60 0.70; N 2.84 10.76 10.17; N 1.66 4.40 0.80; N 5.54 4.18 8.07; N 4.57 6.49 2.09; N 1.28 10.18 2.03; N 10.25 6.60 8.80; N 5.19 5.59 5.47; N 10.35 4.05 4.07; N 10.58 3.71 9.35; N 5.75 3.76 3.01; N 3.94 1.62 2.33; N 3.08 3.21 4.61; N 8.47 1.42 6.95; N 8.03 4.69 9.07; N 4.98 0.05 4.67; N 3.03 2.18 7.37; N 9.77 3.59 1.30; N 9.23 0.72 1.86; N 10.22 6.81 3.28; N 1.99 5.28 3.26; N 1.23 1.54 1.48; N 2.32 7.83 5.17; N 3.68 9.38 6.98; N 1.24 8.70 8.51; N 7.40 7.34 0.32; N 4.50 8.87 10.68; N 7.28 2.44 1.12; N 10.55 1.11 4.73; N 0.03 9.38 10.97; N 0.22 0.85 9.96; N 5.89 10.96 7.76; N 0.59 0.28 7.36; N 7.42 8.35 3.27; N 3.84 9.25 2.70; N 6.97 2.18 4.80; N 5.20 1.44 10.70; N 10.08 8.94 6.47; N 2.44 2.53 9.95; N 8.11 4.52 6.41; N 6.67 10.97 2.03; Nb 5.25 2.95 1.10; Nb 7.89 4.12 2.24; Nb 3.09 1.19 0.45; Nb 7.82 11.08 8.61; Nb 4.97 10.88 9.79; Nb 4.39 2.71 9.16; Nb 2.90 9.46 0.76; Nb 5.85 7.07 3.78; Nb 10.09 1.85 8.34; Nb 4.25 5.59 9.18; Nb 1.42 4.55 5.14; Nb 8.37 6.92 2.12; Nb 8.25 8.84 5.24; Nb 6.82 0.44 5.90; Nb 3.94 7.07 6.21; Nb 10.46 2.29 2.89; Nb 1.50 9.72 6.63; Nb 4.19 3.81 6.50; Nb 0.75 7.56 10.28; Nb 8.88 8.10 8.04; Nb 4.87 2.07 4.25; Nb 9.78 4.78 7.72; Nb 8.79 6.22 10.23; Nb 8.57 3.34 10.63; Nb 9.23 5.58 4.72; Nb 6.14 8.06 9.88; Nb 0.86 10.81 3.90; Nb 1.57 1.88 5.59; Nb 5.91 8.92 7.15; Nb 9.11 2.71 5.34; Nb 3.01 5.80 0.57; Nb 8.63 9.12 10.90; Nb 9.61 10.99 6.20; Nb 1.70 3.70 8.29; Nb 2.81 7.46 3.06; Nb 0.63 2.94 11.06; Nb 2.09 0.84 8.74; Nb 10.59 10.30 9.10; Nb 4.08 4.96 3.59; Nb 0.10 8.42 1.96; Nb 0.26 7.90 4.87; Nb 1.25 6.69 7.57; Nb 6.87 5.92 7.73; Nb 5.89 5.86 0.69; Nb 6.66 4.23 4.86; Nb 7.36 3.04 7.94; Nb 4.11 0.38 6.71; Nb 3.30 8.58 8.92; Nb 10.71 11.18 0.86; Nb 7.63 1.35 3.05; Nb 7.60 0.52 0.29; Nb 3.72 9.50 4.82; Nb 4.84 11.02 2.60; Nb 8.45 9.96 2.62; Nb 2.34 3.11 2.58; Nb 0.14 5.14 2.14"}, {"lattice": [[10.992, 0.13, 0.459], [0.132, 10.988, 0.255], [0.463, 0.251, 11.133]], "atoms": "N 1.24 1.37 7.66; N 11.10 11.10 3.30; N 6.94 8.26 7.62; N 2.04 9.67 8.50; N 4.68 8.34 2.40; N 3.34 1.04 5.74; N 4.85 9.76 8.76; N 8.41 0.39 4.17; N 2.93 0.99 2.83; N 3.95 4.56 9.81; N 1.46 5.40 0.45; N 2.04 8.04 1.30; N 11.11 4.98 4.31; N 0.49 7.30 9.08; N 3.07 9.61 4.19; N 10.11 8.47 0.66; N 4.04 0.10 0.39; N 10.15 10.30 8.66; N 1.61 10.71 11.38; N 7.50 8.67 2.05; N 2.83 3.75 4.56; N 2.54 6.50 3.98; N 8.32 1.03 1.47; N 3.34 7.57 9.91; N 7.52 10.06 10.47; N 8.33 5.76 1.44; N 8.55 3.18 4.54; N 9.39 2.29 7.41; N 3.98 3.63 6.93; N 0.85 9.97 5.75; N 6.05 1.14 5.18; N 6.67 2.06 9.26; N 6.25 4.97 8.20; N 10.71 2.84 2.41; N 0.55 6.87 6.16; N 8.31 6.34 4.04; N 10.77 7.95 3.92; N 2.39 2.64 0.91; N 5.58 6.28 4.39; N 7.47 11.02 7.72; N 9.08 5.25 6.78; N 5.78 3.53 3.54; N 5.81 0.31 2.54; N 8.45 8.77 5.33; N 5.29 3.26 0.43; N 3.13 6.10 7.56; N 3.78 1.56 9.07; N 0.73 4.11 6.88; N 5.78 9.43 4.90; N 0.62 1.99 4.80; N 4.82 7.71 6.47; N 7.75 6.85 10.06; N 0.76 2.01 10.23; N 9.06 2.92 9.94; N 11.31 4.83 10.07; N 5.10 5.77 1.38; Nb 10.39 0.95 1.20; Nb 11.00 6.58 11.57; Nb 1.75 2.89 2.99; Nb 8.76 9.27 7.45; Nb 0.31 9.19 1.87; Nb 2.15 5.52 5.91; Nb 7.28 9.96 3.66; Nb 9.68 7.01 5.54; Nb 10.03 9.90 4.87; Nb 5.75 9.74 1.16; Nb 8.57 10.11 0.80; Nb 7.93 3.56 8.26; Nb 7.17 4.74 4.61; Nb 8.97 5.09 10.60; Nb 1.50 0.11 3.94; Nb 2.07 2.62 6.19; Nb 10.72 5.87 8.26; Nb 5.01 5.55 6.58; Nb 10.26 3.88 5.72; Nb 6.67 4.35 1.72; Nb 7.20 1.88 3.21; Nb 9.42 4.52 2.82; Nb 4.80 2.75 5.27; Nb 10.69 0.70 6.79; Nb 3.36 11.17 7.92; Nb 1.65 8.68 10.43; Nb 4.49 1.80 1.80; Nb 7.64 2.42 11.29; Nb 5.92 10.00 6.95; Nb 6.41 8.52 9.62; Nb 9.98 1.73 3.98; Nb 2.34 5.80 9.45; Nb 7.83 6.37 7.95; Nb 9.44 8.08 9.88; Nb 4.58 11.07 4.46; Nb 8.56 0.86 9.03; Nb 6.07 5.39 10.31; Nb 6.76 7.65 5.55; Nb 1.19 6.00 2.44; Nb 9.24 7.52 2.53; Nb 6.39 7.00 2.52; Nb 10.87 3.00 8.93; Nb 5.52 0.37 9.63; Nb 3.09 9.73 2.03; Nb 3.92 7.31 0.63; Nb 0.63 11.11 9.46; Nb 7.92 1.36 6.04; Nb 2.83 1.29 10.79; Nb 0.55 8.66 7.37; Nb 0.55 3.50 0.29; Nb 4.01 5.04 3.56; Nb 3.50 8.14 7.94; Nb 3.41 4.45 0.76; Nb 4.95 3.29 8.65; Nb 1.47 8.23 4.72; Nb 4.17 7.88 4.54"}], "run_times": ["r²SCAN relaxations of a host's cell, and its pressures in PBEsol and RPBE, in the DFT code, 3 runs (112 atoms): 45 to 50 s each on one H200.", "r²SCAN relaxations of a host's cell, and its pressures in PBEsol and RPBE, in the DFT code (112 atoms): 45 s on one H100.", "a search for open vacancies on the learned potential PET-MAD-S 1.6, 3 runs (112 atoms): 2,094 to 2,451 s each on 8 vCPUs (AMD EPYC).", "a search for paths on the learned potential PET-MAD-S 1.6, 3 runs (111 atoms): 1,664 to 2,487 s each on 4 vCPUs (AMD EPYC, Intel Xeon).", "r²SCAN relaxations and elastic bands in the DFT code, for a hop into a vacancy, 8 runs (111 atoms): 30 to 99 s each on one H200.", "r²SCAN relaxations and elastic bands in the DFT code, for a hop into a vacancy, 4 runs (111 atoms): 35 to 91 s each on one H100.", "searches for lower electronic states, and single points in r²SCAN, PBEsol and RPBE, in the DFT code, 3 runs (112 atoms): 28 to 33 s each on one H200.", "r²SCAN relaxations at two volumes in the DFT code (112 atoms): 11 s on one H200."]}